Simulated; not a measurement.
{"formula": "Cs3GdV2O8", "space_group": "P-3m1", "property": "Mössbauer parameters", "of": {"nucleus": "155Gd"}, "method": {"name": "r²SCAN", "program": "dft", "known_error": "In our tests its isomer shifts missed 17 measured ones by 0.02 mm/s on average, of a range of 0.7."}, "notes": ["The parameters are for atoms at rest. Velocities are for the γ ray of 86.5 keV. The coupling is eQVzz, for the ground level's tabulated quadrupole moment Q of +1270 mb (Stone, IAEA, INDC(NDS)-0833, 2021).", "The isomer shift is against a source in SmPd₃, from the density at the nucleus by a straight line that is fitted to the measured shifts of 17 sites. Thirteen of those sites are in closely related silicides, and none is in an oxide. In our tests on three metals, Vzz was 0.4 to 1.6 times the measured one.", "Spin–orbit coupling is left out, which can move the gradients at and beside Gd. In our tests it moved some heavy elements' by next to nothing, and Bi's in Bi₂Se₃ by over half.", "The gradients are those of the magnetic state, whose order, uneven filling of the orbitals or slight distortion can give a site a gradient or an asymmetry that the structure's symmetry forbids.", "The remaining notes are on the crystal's structure and ground state.", "In a wide-gap oxide of Ti, V, Nb, Ta, Mo or W, the gap in r²SCAN is typically 0 to 15% below the measured edge of absorption, by our tests.", "r²SCAN can choose the wrong magnetic order, or give one to a crystal that really has none."], "caution": "The crystal's structure or ground state is in some doubt; see the notes after the results.", "structure": {"cell": {"a": 6.135, "c": 8.337}, "sites": [["Cs", "1a", 0, 0, 0], ["Cs", "2d", "1/3", "2/3", 0.2731], ["Gd", "1b", 0, 0, 0.5], ["V", "2d", "1/3", "2/3", 0.7242], ["O", "2d", "1/3", "2/3", 0.9229], ["O", "6i", 0.1784, 0.8216, 0.6578]], "relaxed_in": "r²SCAN", "starting_structure": "a guess, made by putting other elements into another crystal's structure, and relaxing or resizing it with learned potentials"}, "values": {"sites": {"Gd": {"isomer_shift_mm_per_s": 0.53, "quadrupole_coupling_mm_per_s": 1.18, "Vzz_1e21_V_per_m2": 2.68, "asymmetry": 0, "Vzz_axis": "along c"}}}, "ground_state": {"method": "r²SCAN", "program": "dft", "energy_above_hull_meV_per_atom": 0, "magnetic_order": "ferromagnetic", "kind_of_order_is_decided_in_this_method": false}, "notes_on_the_results": {"notes": ["No hyperfine field is given, since in our tests at Eu and Gd its contact part was 3 to 8 times the whole measured field.", "The remaining notes are on the crystal's structure and ground state.", "The magnetic order is undecided, since the lowest states are too close to rank with confidence.", "The gap depends on the order: in r²SCAN and on the same k-points, another state, with opposed spins and no net moment, has a gap that is 0.10 eV wider."]}, "run_times": {"this_property": ["r²SCAN single point with electric field gradients (14 atoms, 144 k-points, spin-polarised): 1.8 min on 4 vCPUs (Intel Xeon)."]}}